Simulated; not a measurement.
{"formula": "CaCrO3", "space_group": "P-1", "property": "orbital make-up of the electronic states", "method": {"name": "r²SCAN+U (U = 1 eV on Cr), with Löwdin's projections of the states", "program": "our DFT code", "known_error": "In our tests on eleven compounds of Cr to Ni, VASP's U, which acts on other orbitals than our DFT code's, gave the d states 1 to 9 points more of the valence edge, in one made the lowest empty state another band's, and moved the d states' centre up by up to 0.4 eV and the anion's p down by up to 0.6 in the five where those were compared, while another choice of orbitals often changes a share by 10 to 60% of itself."}, "notes": ["Our DFT code projects the states on free atoms' orbitals, made orthogonal by Löwdin's method, and our own script averages over energy, so counts and shares are approximate.", "A shell's centre is the mean energy of the middle 80% of its filled states, over all its element's atoms, and its marks are the means around their 10% and 90% points. Its count includes its share of the bonds, so a formally empty shell has one too.", "What a shell has below the lowest energy that is counted, as in the 2s bands of N, O and F, is left out, so its count can be short.", "Energies are from the valence-band top, and states are counted down to −12 eV. A shell may have gaps between its marks, so its centre is a mean and needn't be a level. Weight in a distant band can pull a mark far out, and the centre too.", "The U lowers the filled states of the shell that it acts on and raises the empty ones, so these figures depend on its size.", "The shares of the highest filled and the lowest empty state are means over any states that are degenerate with them. Those within 0.3 eV can differ, since a flatter band nearby can outweigh that state.", "The rest of the states lies in shells that aren't named, such as most elements' outer s, or in no orbital, as between the atoms. Most metals' empty p shells aren't projected on, so their neighbours' counts and shares take in part of that weight.", "The empty d shell of Ca is projected on for the shares, and not for the counts.", "The d shell of Ca is wide enough to take in part of the neighbours' states, so its weight in the filled states can be too high.", "The remaining notes are on the crystal's structure and ground state.", "r²SCAN+U can choose the wrong magnetic order, or give one to a crystal that really has none."], "caution": "The crystal's structure or ground state is in some doubt; see the notes after the results.", "values": {"filled_shells": {"Cr 3d": {"electrons_per_atom": 3.9, "centre_eV": -3.32, "lower_mark_eV": -5.4, "upper_mark_eV": -0.5}, "O 2p": {"electrons_per_atom": 5.0, "centre_eV": -3.26, "lower_mark_eV": -5.1, "upper_mark_eV": -1.5}}, "shares_within_0.3_eV_of_the_valence_band_top_percent": {"Cr 3d": 47, "O 2p": 45, "Ca 3d": 2, "the rest": 5}, "shares_within_0.3_eV_of_the_conduction_band_bottom_percent": {"Cr 3d": 61, "O 2p": 32, "Ca 3d": 2, "the rest": 4}, "shares_of_the_highest_filled_state_percent": {"O 2p": 48, "Cr 3d": 45, "Ca 3d": 2, "the rest": 5}, "shares_of_the_lowest_empty_state_percent": {"Cr 3d": 63, "O 2p": 31, "Ca 3d": 2, "the rest": 4}, "other_spins_edge_below_the_valence_band_top_eV": 1.38, "other_spins_edge_above_the_conduction_band_bottom_eV": 1.72, "top_and_bottom_have_opposite_spins": false}, "structure": {"cell": {"a": 5.12, "b": 5.214, "c": 5.689, "alpha": 92.33, "beta": 113.9, "gamma": 118.86}, "sites": [["Ca", "2i", 0.2263, 0.3598, 0.0987], ["Cr", "2i", 0.1845, 0.8293, 0.5236], ["O", "2i", 0.0426, 0.98, 0.7199], ["O", "2i", 0.2505, 0.568, 0.7134], ["O", "2i", 0.3334, 0.8196, 0.2761]], "relaxed_in": "r²SCAN+U (U = 1 eV on Cr)", "starting_structure": "a calculated one from the Alexandria database"}, "ground_state": {"method": "r²SCAN+U", "program": "our DFT code", "energy_above_hull_meV_per_atom": 97, "magnetic_order": "ferromagnetic"}, "notes_on_the_results": {"notes": ["The remaining notes are on the crystal's structure and ground state.", "Another structure of this formula, one from the Materials Project in space group Pnma, lies 52 meV per atom below the crystal.", "The electrons with a U may settle in several states, and this is the lowest that a search found in this cell.", "In our tests on oxides of tetravalent or pentavalent Cr, so narrow a gap in r²SCAN with a U was typically a quarter of HSE06's. So it may be several times too narrow, though the only one that we could set against measurement was too wide."]}, "run_times": {"this_property": ["Our DFT code, r²SCAN+U single point with density of states, 2 runs (10 atoms, 336 k-points, 2,002-point k-mesh for the density of states, spin-polarised): 48 s to 1.9 min each on 16 vCPUs.", "Of these, the runs added for the analysis of the shells (methods run: r²SCAN+U) used 13 vCPU-minutes.", "Of these, the runs added for the analysis of the band edges (methods run: r²SCAN+U) used 30 vCPU-minutes.", "A calculation may also rest on runs that weren't added for it."]}}